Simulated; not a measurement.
{"formula": "Cu3Sc4Te8", "space_group": "Imm2", "property": "electric field gradients and quadrupole couplings", "method": {"name": "r²SCAN+rVV10", "program": "dft", "known_error": "In our tests on 74 crystals, 83 quadrupole couplings of various elements lay typically 10% from the measured ones, and within 25% four times in five, though small ones can be far off."}, "notes": ["The gradients are for atoms at rest. Vzz is the tensor's principal value of largest size. A coupling is the size of eQVzz/h, for the isotope's tabulated quadrupole moment Q (Stone, IAEA, INDC(NDS)-0833, 2021). A site's number counts its element's sites in the structure's order.", "Spin–orbit coupling is left out, which can move the gradients at and beside Te. In our tests it moved some heavy elements' by next to nothing, and Bi's in Bi₂Se₃ by over half."], "caution": "Some of these results are doubtful; see the notes after them.", "structure": {"cell": {"a": 8.338, "b": 8.377, "c": 11.595}, "sites": [["Cu", "2a", 0, 0, 0], ["Cu", "2a", 0, 0, 0.2233], ["Cu", "2b", 0, 0.5, 0.4747], ["Sc", "4c", 0.2373, 0, 0.6005], ["Sc", "4d", 0, 0.2629, 0.8482], ["Te", "4c", 0.2424, 0, 0.8552], ["Te", "4c", 0.2507, 0, 0.3521], ["Te", "4d", 0, 0.249, 0.6008], ["Te", "4d", 0, 0.2666, 0.1096]], "relaxed_in": "r²SCAN+rVV10", "starting_structure": "a guess, made by putting other elements into another crystal's structure, and relaxing or resizing it with learned potentials"}, "values": {"sites": {"Cu1": {"Vzz_1e21_V_per_m2": 1.11, "asymmetry": 0.05, "Vzz_axis": "along b", "isotope": "63Cu", "quadrupole_coupling_size_MHz": 5.91, "highest_NQR_line_MHz": 2.96}, "Cu2": {"Vzz_1e21_V_per_m2": 1.55, "asymmetry": 0.46, "Vzz_axis": "along b", "isotope": "63Cu", "quadrupole_coupling_size_MHz": 8.23, "highest_NQR_line_MHz": 4.26}, "Cu3": {"Vzz_1e21_V_per_m2": 0.54, "asymmetry": 0.19, "Vzz_axis": "along c", "isotope": "63Cu", "quadrupole_coupling_size_MHz": 2.9, "highest_NQR_line_MHz": 1.46}, "Sc1": {"Vzz_1e21_V_per_m2": 0.95, "asymmetry": 0.42, "isotope": "45Sc", "quadrupole_coupling_size_MHz": 5.07, "highest_NQR_line_MHz": 1.07}, "Sc2": {"Vzz_1e21_V_per_m2": 1.29, "asymmetry": 0.71, "isotope": "45Sc", "quadrupole_coupling_size_MHz": 6.86, "highest_NQR_line_MHz": 1.39}, "Te1": {"Vzz_1e21_V_per_m2": 13.4, "asymmetry": 0.73}, "Te2": {"Vzz_1e21_V_per_m2": 8.26, "asymmetry": 0.15}, "Te3": {"Vzz_1e21_V_per_m2": 8.82, "asymmetry": 0.04}, "Te4": {"Vzz_1e21_V_per_m2": 14.8, "asymmetry": 0.96}}}, "ground_state": {"method": "r²SCAN+rVV10", "program": "dft", "energy_above_hull_meV_per_atom": 9, "magnetic_order": "none"}, "notes_on_the_results": {"notes": ["At Cu3, a coarser mesh of k-points changes the gradient by 12%.", "By Löwdin's projections, Cu1's d orbitals hold 9.77 electrons, and dxy + dx²−y² − (dxz + dyz)/2 − dz² is +0.06, with z along the axis of Vzz; Cu2's d orbitals hold 9.81 electrons, and dxy + dx²−y² − (dxz + dyz)/2 − dz² is +0.03, with z along the axis of Vzz; Cu3's d orbitals hold 9.80 electrons, and dxy + dx²−y² − (dxz + dyz)/2 − dz² is 0.00, with z along the axis of Vzz. These counts move charge from anions to cations, so they compare only between sites with like neighbours, and to about 0.03 electron. A positive imbalance makes Vzz more positive, but uneven p orbitals, which aren't counted, often outweigh it.", "At Sc1, Sc2, Te1, Te2, Te3 and Te4, a coarser mesh of k-points may change the gradient by up to a quarter, or by 0.04 × 10²¹ V/m² where it is small.", "Where the asymmetry is near 1, Vzz's sign and axis say little."]}, "run_times": {"this_property": ["r²SCAN+rVV10 single point with electric field gradients, 2 runs (15 atoms): 39 s (6×6×6 k-mesh) and 57 s (8×8×8 k-mesh) on 16 vCPUs (AMD EPYC).", "r²SCAN+rVV10 single point (15 atoms, 6×6×6 k-mesh): 54 s on 16 vCPUs (Intel Xeon).", "Together these used 40 vCPU-minutes."]}}